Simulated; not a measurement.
{"formula": "Fe2CoPd9", "space_group": "P4/mmm", "property": "relaxed structure and formation energy", "method": {"name": "r²SCAN", "program": "dft", "known_error": "On magnetic metals in our tests, it missed measured formation enthalpies by 0.08 eV per atom and volumes by 2% on average. Its competing phases and elements may have used any of our builds. Put on one zero, their energies agreed within 0.13 meV per atom in nine of ten, but about one magnetic run in fifty ended in another state."}, "notes": ["A learned potential took the relaxation's first steps, and DFT finished it. No distortion of lower symmetry was looked for, except any that an order of spins or orbitals brings, so the crystal may be unstable against one.", "The hull is built from a list of measured and predicted phases of these elements, in the same method. Most of those were relaxed by a learned potential and then loosely by DFT, which in a few left the potential's cell as it was.", "In our tests the cohesive energies of 22 transition metals missed by 0.4 eV per atom on average, and a compound carries its elements' errors in proportion.", "The states at the Fermi level are averaged over about 0.1 eV.", "A label such as Pd1 counts that element's sites, in the structure's order.", "Our list of phases has no other structure of this formula, so none was compared.", "r²SCAN puts the magnetic metals Cr, Fe and Co too low in energy beside many of their compounds, so one that has been made can seem unstable, most of all where that element is among its competing phases. In our tests, the formation energies of CoSb, Co₂P, Zr₂Co, HfCo₂, FeGe, FeSi and Cr₃Si lay about 0.1 to 0.2 eV per atom above measured ones, but those of Pt's alloys with Cr or Fe (CrPt₃, FePt, FePt₃ and Fe₃Pt) lay about as far below.", "r²SCAN can give a metal moments that are too large, or that the real one lacks, and can choose the wrong order."], "values": {"formation_energy_eV_per_atom": -0.099, "energy_above_hull_meV_per_atom": 30, "cohesive_energy_eV_per_atom": 4.35, "band_gap_eV": 0.0, "states_at_fermi_level_per_eV_per_atom": 0.59, "unenhanced_sommerfeld_coefficient_mJ_per_K2_per_mol_of_atoms": 1.4, "density_g_per_cm3": 10.89, "volume_Å3_per_atom": 14.34, "magnetic_order": "ferromagnetic", "kind_of_order_is_decided_in_this_method": true, "net_moment_μB_per_formula_unit": 11.96, "dimensions_of_bonding": 3, "is_polar": false, "nearest_neighbours_Å": {"Fe–Pd": 2.71, "Co–Pd": 2.72, "Pd–Pd": 2.72}, "neighbours": {"Fe": "12 Pd (4 at 2.71, 4 at 2.72 and 4 at 2.74 Å) [cuboctahedron]", "Co": "12 Pd (4 at 2.72 and 8 at 2.74 Å) [cuboctahedron]", "Pd1": "4 Co at 2.72 Å and 8 Pd at 2.74 Å [cuboctahedron]", "Pd2": "8 Pd (4 at 2.72 and 4 at 2.73 Å) and 4 Fe at 2.74 Å [cuboctahedron]", "Pd3": "4 Fe at 2.72 Å and 8 Pd at 2.73 Å [cuboctahedron]", "Pd4": "2 Fe at 2.71 Å, 8 Pd (4 at 2.72, 2 at 2.73 and 2 at 2.74 Å) and 2 Co at 2.74 Å [cuboctahedron]"}, "shortest_distances_of_other_pairs_Å": {"Fe–Fe": 3.85, "Co–Co": 3.85, "Fe–Co": 3.86}, "lowest_mixture_of_other_formulas": [{"formula": "FePd5", "space_group": "Cmmm", "share_of_atoms": 0.667, "formation_energy_eV_per_atom": -0.135, "structure_is_from": "Alexandria"}, {"formula": "Fe2Pd7", "space_group": "Fmmm", "share_of_atoms": 0.25, "formation_energy_eV_per_atom": -0.157, "structure_is_by_analogy": true}, {"formula": "Co", "share_of_atoms": 0.083}], "energy_above_that_mixture_meV_per_atom": 30}, "structure": {"cell": {"a": 3.849, "c": 11.617}, "sites": [["Fe", "2g", 0, 0, 0.3324], ["Co", "1a", 0, 0, 0], ["Pd", "1c", 0.5, 0.5, 0], ["Pd", "2e", 0, 0.5, 0.5], ["Pd", "2h", 0.5, 0.5, 0.3338], ["Pd", "4i", 0, 0.5, 0.1677]], "relaxed_in": "r²SCAN", "before_relaxation": {"source": "a calculated one from the Alexandria database", "space_group": "P4/mmm", "cell": {"a": 3.882, "c": 11.673}, "sites": [["Fe", "2g", 0, 0, 0.3323], ["Co", "1a", 0, 0, 0], ["Pd", "1c", 0.5, 0.5, 0], ["Pd", "2e", 0, 0.5, 0.5], ["Pd", "2h", 0.5, 0.5, 0.3331], ["Pd", "4i", 0, 0.5, 0.1664]]}}, "notes_on_the_results": {"notes": ["The formation energy is relative to ferromagnetic bcc Fe, ferromagnetic fcc Co (lower in r²SCAN than its usual form) and fcc Pd (ferromagnetic in r²SCAN, unlike the real metal; the moments lower that metal by about 10 meV per Pd atom)."]}, "run_times": {"relaxation_and_ground_state": ["The learned potential PET-OMat, first guess at the structure, which DFT may not use (12 atoms): 6 s on 4 vCPUs (Intel Xeon).", "r²SCAN single point, 6 runs (12 atoms): from 14 s (50 k-points, spin-polarised) to 50 s (256 k-points, spin-polarised, light settings) on 4 vCPUs (Intel Xeon), summing to 3.2 min.", "r²SCAN single point, 13 runs (spin-polarised): from 12 s (24 atoms, 128 k-points, light settings) to 1.9 min (24 atoms, 324 k-points) on 16 vCPUs, summing to 7.2 min.", "r²SCAN relaxation, 3 runs (spin-polarised): from 14 s (12 atoms, 486 k-points, 4 steps) to 26 s (24 atoms, 128 k-points, 4 steps) on 16 vCPUs (AMD EPYC), summing to 60 s.", "r²SCAN single point with band energies (12 atoms, 486 k-points, bands at 126 k-points, spin-polarised): 25 s on 16 vCPUs (AMD EPYC).", "Together these used 2.5 vCPU-hours."]}}